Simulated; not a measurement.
{"formula": "C16H22Cl6F2N2Sn", "space_group": "P-1", "property": "Bader charges", "method": {"name": "r²SCAN+rVV10, with Bader's analysis of the density", "program": "our DFT code", "known_error": "In our tests on over 100 crystals, our DFT code's and VASP's mean charges of an element differed by 0.01 e in the median, and by about 0.3 e at most, in perchlorates, where our DFT code's match a calculation with all the electrons."}, "notes": ["Sites are numbered by element in the order of the structure's list, and are given only where an element's atoms differ by 0.05 e or more.", "A Bader charge is not an oxidation state: in a salt it's usually smaller, and in an alloy it also counts how the atoms share the space.", "Our own script averages the atoms' charges, and gives any maximum of the density on a bond between two like atoms of a non-metal or metalloid to those atoms.", "The values leave out spin–orbit coupling.", "The remaining notes are on the crystal's structure and ground state.", "In a crystal of molecules, the gap in r²SCAN+rVV10 was typically 35 to 45% narrower than by G₀W₀ in our tests."], "structure": {"cell": {"a": 7.163, "b": 7.92, "c": 10.638, "alpha": 89.31, "beta": 95.04, "gamma": 113.44}, "sites": [["N", "2i", 0.3795, 0.802, 0.1914], ["H", "2i", 0.0446, 0.5883, 0.7043], ["H", "2i", 0.1545, 0.9247, 0.3786], ["H", "2i", 0.2804, 0.5254, 0.2454], ["H", "2i", 0.2362, 0.558, 0.081], ["H", "2i", 0.2407, 0.8137, 0.1857], ["H", "2i", 0.3491, 0.5225, 0.6754], ["H", "2i", 0.3659, 0.1462, 0.6781], ["H", "2i", 0.4881, 0.6009, 0.1484], ["H", "2i", 0.4643, -0.027, 0.6866], ["H", "2i", 0.4416, 0.3408, 0.5028], ["H", "2i", 0.4594, 0.8844, 0.1224], ["Sn", "1a", 0, 0, 0], ["C", "2i", 0.086, 0.7569, 0.5413], ["C", "2i", 0.1353, 0.6439, 0.626], ["C", "2i", 0.1984, 0.8348, 0.441], ["C", "2i", 0.3065, 0.6087, 0.609], ["C", "2i", 0.3433, 0.6072, 0.1647], ["C", "2i", 0.3685, 0.7958, 0.424], ["C", "2i", 0.4226, 0.684, 0.5086], ["C", "2i", 0.4947, 0.879, 0.3167], ["Cl", "2i", 0.105, 0.2617, 0.855], ["Cl", "2i", 0.2162, 0.8694, 0.9073], ["Cl", "2i", 0.2858, 0.1715, 0.1523], ["F", "2i", 0.0787, 0.2059, 0.4423]], "relaxed_in": "r²SCAN+rVV10", "starting_structure": "a measured one from the Crystallography Open Database"}, "values": {"mean_charges_e": {"N": -1.08, "H": 0.15, "Sn": 2.14, "C": 0.11, "Cl": -0.63, "F": -0.69}, "charges_of_unlike_sites_e": {"H1": 0.09, "H2": 0.11, "H3": 0.06, "H4": 0.1, "H5": 0.47, "H6": 0.06, "H7": 0.07, "H8": 0.09, "H9": 0.1, "H10": 0.07, "H11": 0.47, "C1": 0.47, "C2": 0.02, "C3": -0.01, "C4": -0.02, "C5": 0.25, "C6": -0.02, "C7": -0.03, "C8": 0.27}, "mean_basin_volumes_Å3": {"N": 10.0, "H": 5.7, "Sn": 12.4, "C": 9.9, "Cl": 32.2, "F": 16.9}}, "ground_state": {"method": "r²SCAN+rVV10", "program": "our DFT code", "energy_above_hull_meV_per_atom": 136, "magnetic_order": "none"}, "notes_on_the_results": {"notes": ["The remaining notes are on the crystal's structure and ground state.", "Its volume ends 6% smaller than in the measured structure from which it began. The calculation leaves out thermal and zero-point expansion."]}, "run_times": {"this_property": ["Our DFT code, r²SCAN+rVV10 single point with Bader charges (49 atoms, 80 k-points): 29 s on 16 vCPUs (AMD EPYC)."]}}